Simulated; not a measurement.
{"material": "Pbcn W₂C(010) on R-3m Ti₈C₅(0001)", "family": "joints between two conductors", "design": {"substrate": "Ti8C5", "film": "W2C", "fit": 1}, "method": "One abrupt interface between two stoichiometric slabs in vacuum, at 0 K, with the film strained to the substrate. Indices are on the axes of each space group's standard setting. Each crystal was relaxed beforehand in r²SCAN+rVV10 in VASP. The learned potential PET-MAD ranked its faces and endings, and with D3 chose the arrangement, and but for magnetic metals and some other magnets set the film's thinning and inner displacements and each slab's far face, which DFT holds as they are. r²SCAN+rVV10 in our DFT code (PAW, 480 eV, dipole correction) relaxed up to 6 Å on each side of the interface, and the same atoms of each slab alone, for up to three pairs of endings. The values are those of the pair with the highest work of separation less the cost of its two cuts, which is the potential's less what the bare slabs gain in DFT.", "check_against_measurements": {"summary": "The works were compared with published values for 30 pairs. The 6 pairs of solid elements, whose values rest on estimated surface energies, were 0.27 J/m² off (root mean square), but the 24 of a metal on a carbide, nitride or boride, mostly measured as liquid drops and then raised by 28% (the median by which the solid metals' calculated surface energies exceed their liquids' measured surface tensions), were 1.3 J/m² too high on average, and their differences hardly beat predicting none (1.15 against 1.26 J/m²). The work functions of 41 faces, nearly all of elements, were 0.31 eV off, and 0.11 eV too low on average. Works between other compounds, and the distance, are unchecked. About a fifth of the library was added after this comparison: most of its magnets, ordered alloys and semimetals, every crystal of over 24 atoms, and those with Pr, Nd or a noble gas.", "properties": {"work of separation": {"bar": "missed, with an error in a change of 1.18 J/m², against a bar of 0.45 and 1.44 for predicting no change", "least_change_taken_as_resolved": "1.45 J/m²"}, "contact potential": {"bar": "missed, with an error in a change of 0.41 eV, against a bar of 0.30 and 0.82 for predicting no change", "least_change_taken_as_resolved": "0.45 eV"}}}, "warnings": ["Nothing tests whether the two crystals would react, or whether this interface could be grown. Other faces, endings or oxygen contents can give very different values."], "substrate": {"formula": "Ti8C5", "space_group": "R-3m", "lattice_lengths_A": [6.117, 6.117, 14.826], "face": "(0001)", "cells_in_the_ending": 1, "outer_planes_before_relaxing": "C, Ti₄ at 1.3 Å, C₄ at 2.5 Å", "bare_work_function_eV": 4.94}, "film": {"formula": "W2C", "space_group": "Pbcn", "lattice_lengths_A": [4.705, 6.063, 5.194], "face": "(010)", "cells_in_the_ending": 1, "outer_planes_before_relaxing": "W₂C, W₂C at 1.6 Å", "note": "The lattice lengths are the unstrained crystal's, and the bare levels the strained film's.", "bare_work_function_eV": 4.79}, "fit": "4 cells of W₂C(010) on 3 of Ti₈C₅(0001), with [20-1] along [1-100], in 97.2 Å² and 213 atoms; the film is strained by +2.0% and −2.5% in the plane and +0.5% along its normal", "values": {"work_of_separation_J_per_m2": 5.21, "shortest_distance_across_A": 1.92, "contact_potential_eV": -0.15}, "standard_errors": {"work_of_separation_J_per_m2": 0.11, "contact_potential_eV": 0.16, "shortest_distance_across_A": 0.1}, "definitions": {"work_of_separation_J_per_m2": "The energy to part the interface into two relaxed slabs, with the film still strained.", "shortest_distance_across_A": "The shortest distance between an atom of the substrate and one of the film.", "contact_potential_eV": "The film's work function less the substrate's, on the bare faces that join.", "standard_errors": "Rough allowances for tied endings, a field in a slab, charge in r²SCAN's bands or a semimetal's gap on the k-mesh. They aren't statistical, and leave out the method's own error."}, "search": ["the learned potential PET-MAD, with D3's dispersion, relaxed 32 placings of 4 pairs of endings, and has a work of separation of 5.58 J/m² for this one", "Ti₈C₅ ends, before relaxing and in one cell of its face, in C, Ti₄ at 1.3 Å, C₄ at 2.5 Å", "W₂C ends, before relaxing and in one cell of its face, in W₂C, W₂C at 1.6 Å"], "other_endings": ["in the same DFT with W₂C ending in W₂C, W₂C at 1.5 Å, which ranks 0.07 J/m² behind: contact potential −0.46 eV and work of separation 5.14 J/m² (its joined cell's furthest atom, of C, moved 0.54 Å)", "in the same DFT with Ti₈C₅ ending in Ti₄, C₄ at 1.2 Å, Ti₄ at 2.3 Å and W₂C ending in W₂C, W₂C at 1.5 Å, which ranks 0.21 J/m² behind: contact potential −0.30 eV and work of separation 5.00 J/m² (its joined cell's furthest atom, of C, moved 0.38 Å)", "another pair of endings ties with the first, in this ranking or in the potential's alone, so its values could have come first"], "bonding": "shortest distance across 1.92 Å (W–C, the film's atom first); contacts within 1.17 times their covalent radii and 0.7 Å of both atoms' shortest: W–C 8.2 per nm² at 1.92–2.51 Å, C–Ti 7.2 per nm² at 2.22–2.70 Å, W–Ti 7.2 per nm² at 2.66–2.97 Å", "structure": {"cell_A": [[0.0, 10.595, 0.0], [-9.176, -5.297, 0.0], [0.0, 0.0, 38.4]], "symbols": "Ti Ti Ti Ti C C C C Ti Ti Ti Ti C Ti Ti Ti Ti C C C C Ti Ti Ti Ti C Ti Ti Ti Ti C C C C Ti Ti Ti Ti C Ti Ti Ti Ti C C C C Ti Ti Ti Ti C Ti Ti Ti Ti C C C C Ti Ti Ti Ti C Ti Ti Ti Ti C C C C Ti Ti Ti Ti C Ti Ti Ti Ti C C C C Ti Ti Ti Ti C Ti Ti Ti Ti C C C C Ti Ti Ti Ti C Ti Ti Ti Ti C C C C Ti Ti Ti Ti C C W W W W C C W W W W C C W W W W C C W W W W C C W W W W C C W W W W C C W W W W C C W W W W C C W W W W C C W W W W C C W W W W C C W W W W C C W W W W C C W W W W C C W W W W C C W W W W C", "substrate_atoms": 117, "positions_from_the_learned_potential_A": [[-6.12, 1.81, 6.61], [-4.63, 4.39, 6.61], [-7.61, 4.39, 6.61], [-3.06, 1.76, 6.56], [-6.12, 3.53, 7.77], [-4.59, 0.88, 7.7], [-1.53, 0.88, 7.7], [-3.06, 3.54, 7.69], [-6.12, 0.0, 8.85], [-3.06, 0.07, 8.92], [-1.59, 2.62, 8.92], [-4.53, 2.62, 8.91], [-3.06, 1.76, 10.2], [-3.06, 3.48, 11.49], [-4.55, 0.91, 11.49], [-1.57, 0.91, 11.49], [-6.12, 3.53, 11.51], [-6.12, -0.0, 12.66], [-7.65, 2.65, 12.66], [-4.59, 2.65, 12.66], [-3.06, -0.0, 12.66], [-3.06, 1.77, 13.82], [-6.12, 1.81, 13.84], [-4.63, 4.39, 13.84], [-7.61, 4.39, 13.84], [-6.11, 3.54, 15.12], [-6.1, 5.25, 16.43], [-7.59, 2.65, 16.37], [-4.61, 2.72, 16.39], [-6.13, -0.01, 16.45], [-2.99, 1.8, 17.56], [-4.58, 4.43, 17.62], [-7.64, 4.38, 17.52], [-6.12, 1.8, 17.56], [-6.11, 3.57, 18.78], [-3.03, 3.56, 18.78], [-4.56, 0.97, 18.59], [-1.48, 0.83, 18.82], [-5.8, 0.11, 19.86], [-0.0, 1.81, 6.61], [-7.68, -0.9, 6.61], [-1.49, 4.39, 6.61], [-6.12, 7.06, 6.56], [-0.0, 3.53, 7.77], [-7.65, -4.42, 7.7], [-4.58, 6.18, 7.7], [-6.12, -1.76, 7.69], [-9.17, -5.3, 8.85], [-6.12, 5.37, 8.92], [-4.65, -2.68, 8.92], [-7.59, -2.68, 8.91], [-6.12, 7.06, 10.2], [-6.12, -1.81, 11.49], [-7.61, 6.2, 11.49], [-4.63, 6.2, 11.49], [-0.0, 3.53, 11.51], [-9.18, 5.3, 12.66], [-1.53, 2.65, 12.66], [-7.65, -2.65, 12.66], [-6.12, 5.3, 12.66], [-6.12, 7.06, 13.82], [-9.18, -3.48, 13.84], [-7.69, -0.91, 13.84], [-1.49, 4.39, 13.84], [-9.16, -1.78, 15.16], [-9.15, -0.11, 16.49], [-1.43, 2.68, 16.49], [-7.69, -2.63, 16.49], [-0.0, 0.02, 16.42], [-6.12, 7.05, 17.61], [-7.63, -0.9, 17.7], [-1.5, 4.39, 17.67], [-9.15, -3.55, 17.69], [-9.09, -1.87, 19.07], [-6.07, -1.74, 18.79], [-7.62, 6.04, 18.77], [-4.61, 6.12, 18.92], [-0.1, 10.17, 19.9], [-3.06, 7.1, 6.61], [-1.57, -0.9, 6.61], [-4.55, -0.9, 6.61], [-9.18, 1.76, 6.56], [-3.06, -1.76, 7.77], [-1.53, 6.18, 7.7], [-7.64, 0.88, 7.7], [-0.0, 8.83, 7.69], [-3.06, 5.3, 8.85], [-9.17, 0.07, 8.92], [-7.71, 2.62, 8.92], [-1.47, 7.91, 8.91], [-9.18, 1.76, 10.2], [-0.0, 8.78, 11.49], [-1.49, 6.2, 11.49], [-7.69, 0.91, 11.49], [-3.06, 8.83, 11.51], [-3.06, 5.3, 12.66], [-4.59, 7.95, 12.66], [-1.53, 7.95, 12.66], [-9.18, -0.0, 12.66], [-0.0, 7.06, 13.82], [-3.06, 7.11, 13.84], [-1.57, 9.69, 13.84], [-4.55, -0.91, 13.84], [-3.08, 8.82, 15.12], [-3.05, -0.04, 16.38], [-4.54, 7.95, 16.45], [-1.62, 7.93, 16.37], [-3.06, 5.3, 16.49], [-0.0, 6.98, 17.54], [-1.57, -0.88, 17.53], [-4.57, -0.87, 17.55], [-3.08, 7.05, 17.63], [-3.06, -1.72, 18.77], [-0.06, 8.78, 18.53], [-1.57, 6.16, 18.76], [-7.56, 0.91, 18.82], [-3.14, 5.36, 20.19], [-7.83, -3.97, 31.84], [-8.84, -2.27, 31.57], [-2.22, 2.27, 31.57], [-6.47, -3.44, 30.2], [-9.17, -4.5, 30.2], [-8.97, -0.66, 30.21], [-6.68, -1.99, 28.68], [-2.28, 2.13, 28.68], [-8.78, -2.13, 28.68], [-0.02, 0.75, 27.15], [-6.46, -3.4, 27.15], [-0.94, 2.65, 27.13], [-7.81, -3.97, 25.66], [-8.75, -2.09, 25.65], [-2.32, 2.08, 25.62], [-6.46, -3.49, 24.09], [-0.02, 0.81, 24.17], [-8.98, -0.67, 24.13], [-6.68, -2.0, 22.64], [-2.3, 2.11, 22.51], [-8.81, -2.11, 22.64], [-9.12, -4.4, 21.29], [-6.63, -3.43, 21.11], [-1.06, 2.56, 20.76], [-0.94, 7.95, 31.84], [-1.96, -0.95, 31.57], [-4.52, -1.7, 31.57], [-8.77, 3.18, 30.2], [-2.29, 7.42, 30.2], [-2.09, 0.66, 30.21], [-8.97, 4.64, 28.68], [-4.57, -1.85, 28.68], [-1.9, -0.8, 28.68], [-2.31, 7.37, 27.15], [-8.75, 3.22, 27.15], [-3.24, -1.32, 27.13], [-0.95, 7.95, 25.66], [-1.88, -0.75, 25.64], [-4.59, -1.9, 25.61], [-8.76, 3.18, 24.14], [-2.31, 7.43, 24.12], [-2.12, 0.68, 24.09], [-8.96, 4.64, 22.68], [-4.58, -1.91, 22.55], [-1.91, -0.82, 22.65], [-2.21, 7.44, 21.14], [-8.78, 3.17, 21.16], [-3.12, -1.36, 20.95], [-5.53, 0.0, 31.84], [-6.55, 1.7, 31.57], [-9.1, 0.95, 31.57], [-4.18, 0.53, 30.2], [-6.88, -0.53, 30.2], [-6.68, 3.31, 30.21], [-4.38, 1.99, 28.68], [-9.16, 0.8, 28.68], [-6.49, 1.85, 28.68], [-6.9, -0.57, 27.15], [-4.16, 0.57, 27.15], [-7.82, 1.32, 27.13], [-5.51, -0.0, 25.65], [-6.44, 1.89, 25.64], [-0.02, 6.06, 25.66], [-4.21, 0.56, 24.08], [-6.86, -0.53, 24.14], [-6.65, 3.33, 24.09], [-4.39, 2.01, 22.45], [-9.16, 0.84, 22.69], [-6.48, 1.87, 22.62], [-7.06, -0.47, 21.24], [-4.21, 0.34, 21.14], [-7.88, 1.37, 21.03], [-3.24, 3.97, 31.84], [-4.25, 5.67, 31.57], [-6.81, 4.92, 31.57], [-1.88, 4.5, 30.2], [-4.59, 3.44, 30.2], [-4.38, 7.28, 30.21], [-2.09, 5.96, 28.68], [-6.87, 4.78, 28.68], [-4.19, 5.82, 28.68], [-4.6, 3.4, 27.15], [-1.87, 4.54, 27.15], [-5.53, 5.3, 27.13], [-3.25, 3.98, 25.65], [-4.17, 5.86, 25.61], [-6.88, 4.73, 25.63], [-1.9, 4.5, 24.13], [-4.55, 3.41, 24.09], [-4.38, 7.22, 24.03], [-2.09, 5.98, 22.66], [-6.82, 4.77, 22.54], [-4.2, 5.9, 22.24], [-4.61, 3.61, 21.07], [-1.7, 4.47, 21.23], [-5.93, 5.23, 20.6]], "relaxed_positions_A": [[-6.12, 1.81, 6.61], [-4.63, 4.39, 6.61], [-7.61, 4.39, 6.61], [-3.06, 1.76, 6.56], [-6.12, 3.53, 7.77], [-4.59, 0.88, 7.7], [-1.53, 0.88, 7.7], [-3.06, 3.54, 7.69], [-6.12, 0.0, 8.85], [-3.06, 0.07, 8.92], [-1.59, 2.62, 8.92], [-4.53, 2.62, 8.91], [-3.06, 1.76, 10.2], [-3.06, 3.48, 11.49], [-4.55, 0.91, 11.49], [-1.57, 0.91, 11.49], [-6.12, 3.53, 11.51], [-6.12, 0.0, 12.66], [-7.65, 2.65, 12.66], [-4.59, 2.65, 12.66], [-3.06, 0.0, 12.66], [-3.06, 1.77, 13.82], [-6.12, 1.81, 13.84], [-4.63, 4.39, 13.84], [-7.61, 4.39, 13.84], [-6.11, 3.54, 15.12], [-6.09, 5.25, 16.44], [-7.59, 2.66, 16.39], [-4.62, 2.72, 16.4], [-6.15, -0.01, 16.43], [-3.01, 1.81, 17.53], [-4.59, 4.43, 17.64], [-7.65, 4.4, 17.53], [-6.13, 1.8, 17.56], [-6.12, 3.56, 18.8], [-3.05, 3.55, 18.8], [-4.57, 0.94, 18.58], [-1.49, 0.82, 18.8], [-5.8, 0.08, 19.85], [-0.0, 1.81, 6.61], [-7.68, -0.9, 6.61], [-1.49, 4.39, 6.61], [-6.12, 7.06, 6.56], [-0.0, 3.53, 7.77], [-7.65, -4.42, 7.7], [-4.58, 6.18, 7.7], [-6.12, -1.76, 7.69], [-9.17, -5.3, 8.85], [-6.12, 5.37, 8.92], [-4.65, -2.68, 8.92], [-7.59, -2.68, 8.91], [-6.12, 7.06, 10.2], [-6.12, -1.81, 11.49], [-7.61, 6.2, 11.49], [-4.63, 6.2, 11.49], [0.0, 3.53, 11.51], [-9.18, 5.3, 12.66], [-1.53, 2.65, 12.66], [-7.65, -2.65, 12.66], [-6.12, 5.3, 12.66], [-6.12, 7.06, 13.82], [-9.18, -3.48, 13.84], [-7.69, -0.91, 13.84], [-1.49, 4.39, 13.84], [-9.17, -1.77, 15.17], [-9.17, -0.11, 16.52], [-1.44, 2.69, 16.49], [-7.69, -2.62, 16.5], [-0.0, 0.03, 16.42], [-6.13, 7.05, 17.57], [-7.63, -0.89, 17.69], [-1.51, 4.4, 17.68], [-9.16, -3.56, 17.69], [-9.13, -1.87, 19.05], [-6.09, -1.74, 18.78], [-7.62, 6.06, 18.78], [-4.64, 6.14, 18.95], [-0.08, 10.22, 19.91], [-3.06, 7.1, 6.61], [-1.57, -0.9, 6.61], [-4.55, -0.9, 6.61], [-9.18, 1.76, 6.56], [-3.06, -1.76, 7.77], [-1.53, 6.18, 7.7], [-7.64, 0.88, 7.7], [-0.0, 8.83, 7.69], [-3.06, 5.3, 8.85], [-9.17, 0.07, 8.92], [-7.71, 2.62, 8.92], [-1.47, 7.91, 8.91], [-9.18, 1.76, 10.2], [0.0, 8.78, 11.49], [-1.49, 6.2, 11.49], [-7.69, 0.91, 11.49], [-3.06, 8.83, 11.51], [-3.06, 5.3, 12.66], [-4.59, 7.95, 12.66], [-1.53, 7.95, 12.66], [-9.18, 0.0, 12.66], [0.0, 7.06, 13.82], [-3.06, 7.11, 13.84], [-1.57, 9.69, 13.84], [-4.55, -0.91, 13.84], [-3.08, 8.81, 15.13], [-3.05, -0.04, 16.38], [-4.54, 7.95, 16.46], [-1.62, 7.95, 16.4], [-3.07, 5.32, 16.53], [-0.01, 7.0, 17.52], [-1.56, -0.87, 17.54], [-4.59, -0.88, 17.53], [-3.08, 7.06, 17.66], [-3.07, -1.71, 18.8], [-0.04, 8.79, 18.55], [-1.58, 6.18, 18.81], [-7.56, 0.93, 18.85], [-3.17, 5.38, 20.23], [-7.84, -3.95, 31.92], [-8.85, -2.25, 31.64], [-2.23, 2.29, 31.64], [-6.48, -3.42, 30.27], [-9.18, -4.48, 30.27], [-8.98, -0.64, 30.28], [-6.69, -1.97, 28.75], [-2.29, 2.15, 28.75], [-8.79, -2.11, 28.75], [-0.03, 0.77, 27.22], [-6.47, -3.38, 27.22], [-0.95, 2.67, 27.2], [-7.82, -3.95, 25.72], [-8.76, -2.07, 25.71], [-2.32, 2.1, 25.7], [-6.46, -3.48, 24.14], [-0.02, 0.82, 24.22], [-8.99, -0.65, 24.19], [-6.68, -1.99, 22.68], [-2.31, 2.16, 22.62], [-8.8, -2.09, 22.69], [-9.13, -4.39, 21.32], [-6.65, -3.43, 21.16], [-1.06, 2.58, 20.81], [-0.96, 7.97, 31.92], [-1.97, -0.93, 31.64], [-4.53, -1.68, 31.64], [-8.78, 3.2, 30.27], [-2.3, 7.44, 30.27], [-2.1, 0.68, 30.28], [-8.98, 4.66, 28.75], [-4.58, -1.83, 28.75], [-1.91, -0.78, 28.75], [-2.32, 7.39, 27.22], [-8.76, 3.24, 27.22], [-3.25, -1.3, 27.2], [-0.96, 7.97, 25.73], [-1.9, -0.74, 25.71], [-4.6, -1.87, 25.68], [-8.76, 3.2, 24.19], [-2.32, 7.44, 24.19], [-2.11, 0.71, 24.15], [-8.97, 4.65, 22.7], [-4.59, -1.83, 22.66], [-1.92, -0.81, 22.74], [-2.17, 7.47, 21.2], [-8.82, 3.18, 21.18], [-3.16, -1.35, 21.0], [-5.54, 0.02, 31.92], [-6.56, 1.72, 31.64], [-9.12, 0.97, 31.64], [-4.19, 0.55, 30.27], [-6.89, -0.51, 30.27], [-6.69, 3.33, 30.28], [-4.4, 2.01, 28.75], [-9.17, 0.82, 28.75], [-6.5, 1.87, 28.75], [-6.91, -0.55, 27.22], [-4.17, 0.59, 27.22], [-7.84, 1.34, 27.2], [-5.52, 0.03, 25.72], [-6.47, 1.91, 25.7], [-0.04, 6.08, 25.73], [-4.21, 0.58, 24.14], [-6.87, -0.51, 24.19], [-6.66, 3.34, 24.15], [-4.4, 2.02, 22.5], [-9.18, 0.85, 22.74], [-6.48, 1.87, 22.7], [-7.01, -0.43, 21.29], [-4.2, 0.36, 21.15], [-7.92, 1.36, 21.08], [-3.25, 3.99, 31.92], [-4.27, 5.69, 31.64], [-6.82, 4.94, 31.64], [-1.9, 4.52, 30.27], [-4.6, 3.46, 30.27], [-4.39, 7.3, 30.28], [-2.1, 5.98, 28.75], [-6.88, 4.8, 28.75], [-4.21, 5.84, 28.75], [-4.62, 3.42, 27.22], [-1.88, 4.57, 27.22], [-5.54, 5.32, 27.2], [-3.26, 3.99, 25.72], [-4.18, 5.88, 25.7], [-6.89, 4.76, 25.69], [-1.92, 4.51, 24.18], [-4.56, 3.46, 24.12], [-4.4, 7.25, 24.1], [-2.1, 5.99, 22.71], [-6.84, 4.8, 22.65], [-4.21, 5.91, 22.34], [-4.6, 3.65, 21.13], [-1.73, 4.47, 21.26], [-5.89, 5.27, 20.69]], "largest_force_eV_per_A": 0.066}, "run_times": ["structure search with the learned potential PET-MAD and D3 (213 atoms): 270 s on 16 vCPUs (AMD EPYC).", "r²SCAN+rVV10 relaxation of a slab in our DFT code, 8 runs (96 to 213 atoms): 96 to 1,794 s each on 16 vCPUs (AMD EPYC, Intel Xeon).", "r²SCAN+rVV10 single point of a slab in our DFT code, 3 runs (213 atoms): 301 to 328 s each on 60 vCPUs (AMD EPYC).", "r²SCAN+rVV10 single point of a slab in our DFT code, 4 runs (96 to 117 atoms): 119 to 249 s each on 16 vCPUs (AMD EPYC, Intel Xeon)."]}